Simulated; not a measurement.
{"formula": "KPaOS2", "space_group": "P4/mmm", "property": "electric field gradients and quadrupole couplings", "method": {"name": "r²SCAN", "program": "dft", "known_error": "In our tests on 74 crystals, 83 quadrupole couplings of various elements lay typically 10% from the measured ones, and within 25% four times in five, though small ones can be far off."}, "notes": ["The gradients are for atoms at rest. Vzz is the tensor's principal value of largest size. A coupling is the size of eQVzz/h, for the isotope's tabulated quadrupole moment Q (Stone, IAEA, INDC(NDS)-0833, 2021). The gradients are calculated with harder PAW data than usual, which can change the gradients at elements other than Pa by about a tenth.", "Spin–orbit coupling is left out, which can move the gradients at and beside Pa. In our tests it moved some heavy elements' by next to nothing, and Bi's in Bi₂Se₃ by over half.", "The remaining notes are on the crystal's structure and ground state.", "Few compounds of Pa have been made, so a missing competing phase is likelier than usual.", "The gap in r²SCAN is typically 20 to 30% too narrow, by our tests.", "With spin–orbit coupling a gap in r²SCAN is usually too narrow, so it needn't be nearer the real one than the gap without."], "values": {"sites": {"K": {"Vzz_1e21_V_per_m2": -0.09, "asymmetry": 0.0, "isotope": "39K", "quadrupole_coupling_size_MHz": 0.132, "highest_NQR_line_MHz": 0.066}, "Pa": {"Vzz_1e21_V_per_m2": -40.5, "asymmetry": 0.0, "Vzz_axis": "along c (towards a neighbouring O)"}, "O": {"Vzz_1e21_V_per_m2": 0.66, "asymmetry": 0.0, "isotope": "17O", "quadrupole_coupling_size_MHz": 0.408, "highest_NQR_line_MHz": 0.122}, "S": {"Vzz_1e21_V_per_m2": -2.51, "asymmetry": 0.31, "isotope": "33S", "quadrupole_coupling_size_MHz": 4.22, "highest_NQR_line_MHz": 2.14}}}, "structure": {"cell": {"a": 5.352, "c": 4.194}, "sites": [["K", "1a", 0, 0, 0], ["Pa", "1d", 0.5, 0.5, 0.5], ["O", "1c", 0.5, 0.5, 0], ["S", "2e", 0, 0.5, 0.5]], "relaxed_in": "r²SCAN", "starting_structure": "a calculated one from the Alexandria database"}, "ground_state": {"method": "r²SCAN", "program": "dft", "energy_above_hull_meV_per_atom": 0, "magnetic_order": "none"}, "run_times": {"this_property": ["r²SCAN single point with electric field gradients (5 atoms, 300 k-points, 800 eV cutoff): 25 s on 4 vCPUs (Intel Xeon)."]}}